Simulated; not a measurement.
{"formula": "LiFeO2", "space_group": "I4_1/amd", "property": "dielectric response", "method": {"name": "r²SCAN+U (U = 2.5 eV on Fe) finite displacements for the vibrations and the Born charges, by forces and Berry phases, and HSE06 perturbation theory for the electronic permittivity, at 0 K, in its magnetic order and averaged over that order's domains", "program": "dft", "known_error": "In our tests of this method on magnetic insulators in which HSE06 gave a value, most of them with a U, the electronic permittivity was typically 5% from the measured one (12 crystals, whose mean errors reached 10%), and the static one typically 7% (15, many measured at room temperature, whose mean errors reached 21%)."}, "notes": ["Perturbation theory here doesn't take r²SCAN with spin, so the electronic permittivity is HSE06's, on the same structure.", "The indices and the reflectance, at normal incidence, hold well below the gap and above the vibrations, and the polarisability is by Clausius and Mossotti's relation. A single permittivity is a mean over directions, and the single index and the reflectance follow from the mean electronic permittivity. The principal indices are listed lowest first, and the birefringence is their spread.", "Tensors have x along a and y in the plane of a and b, and a Born tensor is that of the atom at its site's listed position, with a row for each direction of the field.", "The listed frequencies are harmonic, at Γ and transverse, with each degenerate set given once. Stability away from Γ wasn't calculated.", "The remaining notes are on the crystal's structure and ground state.", "In our tests on oxides, the gap in r²SCAN with a U missed measured ones by 0.5 eV on average, and was about as often too wide as too narrow.", "r²SCAN+U can choose the wrong magnetic order, or give one to a crystal that really has none."], "structure": {"origin_choice": 2, "cell": {"a": 4.05, "c": 8.733}, "sites": [["Li", "4a", 0, 0.75, 0.125], ["Fe", "4b", 0, 0.25, 0.375], ["O", "8e", 0, 0.25, 0.1433]], "relaxed_in": "r²SCAN+U (U = 2.5 eV on Fe)", "starting_structure": "a calculated one from the Materials Project"}, "values": {"static_permittivity": 28.2, "electronic_permittivity": 5.06, "ionic_permittivity": 23.1, "refractive_index": 2.25, "principal_refractive_indices": [2.158, 2.293, 2.293], "birefringence": 0.134, "reflectance_below_the_gap": 0.148, "electronic_polarisability_Å3_per_formula_unit": 4.91, "static_permittivity_tensor": [[20.8, 0, 0], [0, 20.8, 0], [0, 0, 42.9]], "electronic_permittivity_tensor": [[5.26, 0, 0], [0, 5.26, 0], [0, 0, 4.66]], "born_charges_e": [{"site": "Li", "mean": 1.06, "tensor": [[1.01, 0, 0], [0, 1.01, 0], [0, 0, 1.17]]}, {"site": "Fe", "mean": 3.81, "tensor": [[3.96, 0, 0], [0, 3.96, 0], [0, 0, 3.51]]}, {"site": "O", "mean": -2.44, "tensor": [[-3.46, 0, 0], [0, -1.51, 0], [0, 0, -2.34]]}], "infrared_active_frequencies_cm-1": [146, 295, 357, 442, 472], "permittivity_that_each_adds": [10.6, 7.84, 2.19, 1.38, 1.15], "other_optical_frequencies_cm-1": [193, 200, 329, 331, 412, 448, 450, 528, 534], "highest_polar_longitudinal_frequency_cm-1": 704}, "measured": ["Measured on LiFeO2 (phase not stated): refractive index 2.4 (at 589 nm).", "Measured on LiFeO2 (phase not stated): refractive index 2.14 (at 589 nm)."], "ground_state": {"method": "r²SCAN+U", "program": "dft", "energy_above_hull_meV_per_atom": 0, "magnetic_order": "antiferromagnetic"}, "notes_on_the_results": {"notes": ["Of the 23.1 that the ions add to the mean permittivity, 10.6 comes from the vibration at 146 cm⁻¹ (kinetic energy 86% Li and 14% O), 7.84 from that at 295 cm⁻¹ (59% O and 38% Fe) and 2.19 from that at 357 cm⁻¹ (52% O and 41% Fe). The polar vibrations' mean frequency, weighted by what each adds and taken over inverse squares, is 194 cm⁻¹.", "The lowest optical vibration's kinetic energy is 86% Li and 14% O, and the highest one's 97% O.", "The structure's symmetry forbids piezoelectricity.", "For comparison, the crystal was relaxed again and calculated wholly in PBEsol, with a U of 3.5 eV on Fe. Its volume there is 0.3% smaller. Its gap on the k-mesh is then 1.86 eV. That gives a mean electronic permittivity of 6.83 and a static one of 32.5, with the lowest vibration at 144 cm⁻¹. That relaxation, and any run in PBEsol with phonons or Berry phases, count in this record's times, but not in its values."]}, "run_times": {"this_property": ["r²SCAN+U finite-difference Γ-point phonons with their ground state (16 atoms, 5×5×5 k-mesh, spin-polarised): 3.3 min on 16 vCPUs (Intel Xeon).", "r²SCAN+U single point with Berry-phase polarisation, 13 runs (16 atoms, 180 k-points, spin-polarised): 6 to 27 s each on 16 vCPUs, summing to 3.9 min.", "HSE06 single point (16 atoms, 36 k-points, spin-polarised): 24 s on 16 vCPUs (Intel Xeon).", "HSE06 DFPT permittivity and Born charges with their ground state (16 atoms, 36 k-points, further k-points of its own for the field's response, spin-polarised): 8.1 min on 16 vCPUs (Intel Xeon).", "PBEsol+U single point (16 atoms, 60 k-points, spin-polarised): 8 s on 4 vCPUs (AMD EPYC).", "PBEsol+U single point (16 atoms, 280 k-points, spin-polarised): 9 s on 16 vCPUs (AMD EPYC).", "PBEsol+U relaxation (16 atoms, 60 k-points, spin-polarised, 6 steps): 10 s on 16 vCPUs (AMD EPYC).", "PBEsol+U single point with band energies, 4 runs (16 atoms, 280 k-points, spin-polarised): from 9 s (bands at 45 k-points) to 14 s (bands at 121 k-points) on 16 vCPUs (AMD EPYC), summing to 42 s.", "PBEsol+U DFPT Γ-point phonons, permittivity and Born charges with their ground state (16 atoms, 5×5×5 k-mesh, further k-points of its own for the field's response, spin-polarised): 87 s on 16 vCPUs (Intel Xeon).", "PBEsol+U DFPT Γ-point phonons with their ground state (16 atoms, 420 k-points, spin-polarised): 2.4 min on 16 vCPUs (Intel Xeon).", "Together these used 5.5 vCPU-hours."]}}